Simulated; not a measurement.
{"formula": "Sc5Co2Au", "space_group": "I4/mcm", "property": "magnetic ground state among collinear orders", "method": {"name": "r²SCAN", "program": "dft", "known_error": "On metals of V to Ni other than oxides and halides in our tests, it told rightly whether a magnet has a net moment or is an antiferromagnet in 82 of 96, made strong magnets' net moments 14% too large on average, and gave moments to 13 of 22 that have no magnetic order. Its competing phases and elements may have used any of our builds. Put on one zero, their energies agreed within 0.13 meV per atom in nine of ten, but about one magnetic run in fifty ended in another state."}, "notes": ["The values leave out spin–orbit coupling.", "r²SCAN puts the magnetic metals Cr, Fe and Co too low in energy beside many of their compounds, so one that has been made can seem unstable, most of all where that element is among its competing phases."], "structure": {"cell": {"a": 6.855, "c": 12.868}, "sites": [["Sc", "4c", 0, 0, 0], ["Sc", "16l", 0.1729, 0.6729, 0.1378], ["Co", "8h", 0.3798, 0.8798, 0], ["Au", "4a", 0, 0, 0.25]], "relaxed_in": "r²SCAN", "starting_structure": "a calculated one from the Alexandria database"}, "values": {"magnetic_order": "none", "kind_of_order_is_decided_in_this_method": true, "net_moment_μB_per_formula_unit": 0.0}, "ground_state": {"method": "r²SCAN", "program": "dft", "energy_above_hull_meV_per_atom": 60}, "notes_on_the_results": {"notes": ["No lower state came from starting with parallel or opposed spins. The first, coarse run had moments, which died in the relaxation."]}}